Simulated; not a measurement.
{"formula": "FeB4O7", "space_group": "P2_1/m", "property": "band gap", "method": {"name": "HSE06, without phonons or spin–orbit coupling", "program": "dft", "known_error": "In our tests on 44 magnetic insulators of 3d metals, HSE06 missed the measured gap, mostly an edge of absorption, by 0.7 eV on average, and was usually too wide."}, "notes": ["Whether the gap is direct is judged in the zone of the magnetic cell, which is twice as large as the crystal's primitive cell and folds its bands.", "Excitations within a partly filled d shell can absorb light far below this gap.", "The remaining notes are on the crystal's structure and ground state.", "r²SCAN+U can choose the wrong magnetic order, or give one to a crystal that really has none.", "With a U, an order of the d orbitals can distort a crystal far more than it really does."], "structure": {"cell": {"a": 6.322, "b": 5.188, "c": 6.362, "beta": 117.66}, "sites": [["Fe", "2e", 0.2276, 0.25, 0.2258], ["B", "2e", 0.6847, 0.25, 0.9213], ["B", "2e", 0.9188, 0.25, 0.6816], ["B", "4f", 0.296, 0.5002, 0.7056], ["O", "2e", 0.1922, 0.25, 0.756], ["O", "2e", 0.7569, 0.25, 0.1924], ["O", "2e", 0.913, 0.25, 0.9104], ["O", "4f", 0.1912, 0.5228, 0.452], ["O", "4f", 0.4488, 0.5233, 0.1874]], "relaxed_in": "r²SCAN+U (U = 2.5 eV on Fe)", "starting_structure": "a calculated one from the Materials Project"}, "values": {"band_gap_eV": 4.02, "gap_type": "direct", "least_direct_gap_eV": 4.02, "sizes_of_the_largest_moments_within_atomic_spheres_μB": {"Fe": 3.46}}, "ground_state": {"method": "r²SCAN+U", "program": "dft", "energy_above_hull_meV_per_atom": 7, "band_gap_eV": 3.21, "magnetic_order": "antiferromagnetic"}, "notes_on_the_results": {"notes": ["The remaining notes are on the crystal's structure and ground state.", "The crystal's structure is within 0.1 Å of space group Cmcm.", "The crystal's relaxation began in space group Cmcm with 24 atoms in the primitive cell, and didn't keep that symmetry."]}, "run_times": {"this_property": ["HSE06 single point with band energies (48 atoms, 3×3×3 k-mesh, bands at 2 k-points, spin-polarised): 23 min on 16 vCPUs (Intel Xeon)."]}}